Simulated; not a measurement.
{"formula": "MnTiO3", "space_group": "Pnma", "property": "lattice thermal conductivity", "of": {"temperature_K": 300}, "method": {"name": "harmonic phonons by finite displacements in r²SCAN+U", "program": "Our DFT code for the forces and phonopy 4.13 for the interpolation, with our own scripts for the force constants and sums", "known_error": "In our tests of r²SCAN, 11 of 136 crystals with a measured structure had an imaginary mode, and in 7 crystals whose lowest mode was at 20i to 73i cm⁻¹, VASP's lay within 9 cm⁻¹ of it."}, "notes": ["The remaining notes are on the crystal's structure and ground state.", "A real form can lie above another if it is made at high pressure or temperature. DFT can also misrank two forms, as r²SCAN puts rutile above anatase, and hcp Co above bcc.", "In our tests on oxides of divalent Mn or Ni, the gap in r²SCAN with a U was mostly too narrow, by up to 1.8 eV.", "r²SCAN+U can choose the wrong magnetic order, or give one to a crystal that really has none."], "caution": "Some of these results are doubtful; see the notes after them.", "values": {"conductivity_W_per_m_K": null}, "structure": {"cell": {"a": 5.35, "b": 7.494, "c": 5.158}, "sites": [["Mn", "4c", 0.0527, 0.25, 0.4874], ["Ti", "4a", 0, 0, 0], ["O", "4c", 0.4545, 0.25, 0.6146], ["O", "8d", 0.1946, 0.5602, 0.6904]], "relaxed_in": "r²SCAN+U (U = 1.7 eV on Mn and 1.4 eV on Ti)", "starting_structure": "a calculated one from the Materials Project"}, "ground_state": {"method": "r²SCAN+U", "program": "our DFT code", "energy_above_hull_meV_per_atom": 51, "magnetic_order": "antiferromagnetic"}, "notes_on_the_results": {"notes": ["No conductivity was calculated, since the Boltzmann equation needs every phonon to be real.", "There are imaginary modes at 1 of the 8 wavevectors that were calculated. The lowest calculated mode is 72i cm⁻¹ at Γ. It has 77% of its kinetic energy on O and 16% on Mn. O moves furthest. So the crystal would distort at 0 K, unless zero-point motion prevents it. Heat can make such a structure stable, which harmonic phonons can't show.", "The remaining notes are on the crystal's structure and ground state.", "The crystal lies 51 meV per atom above another structure of this formula, a measured one (COD 9007384) in space group R-3."]}, "run_times": {"this_property": ["Our DFT code, r²SCAN+U single point, 81 runs (spin-polarised): from 24 s (20 atoms, 192 k-points) to 2.3 min (40 atoms, 96 k-points) on 16 vCPUs (AMD EPYC), summing to 2.0 h.", "Our DFT code, PBEsol+U single point (20 atoms, 54 k-points, spin-polarised): 14 s on 4 vCPUs (AMD EPYC).", "Our DFT code, PBEsol+U single point (20 atoms, 200 k-points, spin-polarised): 14 s on 16 vCPUs (AMD EPYC).", "Our DFT code, PBEsol+U relaxation (20 atoms, 54 k-points, spin-polarised, 5 steps): 9 s on 16 vCPUs (AMD EPYC).", "Our DFT code, PBEsol+U single point with band energies, 2 runs (20 atoms, 200 k-points, spin-polarised): 18 s (bands at 67 k-points) and 22 s (bands at 101 k-points) on 16 vCPUs (AMD EPYC).", "Our DFT code, PBEsol+U DFPT permittivity and Born charges with their ground state (20 atoms, 72 k-points, further k-points of its own for the field's response, spin-polarised): 95 s on 16 vCPUs (AMD EPYC).", "phonopy, phonon spectrum and thermal properties from given force constants (20 atoms): 5 s on 4 vCPUs (AMD EPYC).", "phonopy, phonon density of states from given force constants (20 atoms): 3 s on 4 vCPUs (AMD EPYC).", "Together these used 33 vCPU-hours."]}}